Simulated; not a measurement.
{"formula": "AgPSe", "space_group": "Pnma", "property": "surface energy and work function", "of": {"face": "(0 1 0)", "termination": "AgPSe, with AgPSe at 1.83 Å beneath it as cut"}, "method": {"name": "r²SCAN on a slab", "program": "dft", "known_error": "In our r²SCAN tests, work functions were 0.2 eV too low on average and up to 0.7 (37 faces of 16 crystals), and five elements' mean surface energies within 21% of measurement; compounds' are untested."}, "notes": ["The surface stress is rough: in our test on one face of a metal, it went from 0.8 to 1.9 N/m with the mesh and the thickness.", "The cut breaks 5.3 Ag–Se (2.69 Å) and 2.7 P–P (2.33 Å) bonds per nm², for the two new faces together.", "The slab is bare and stoichiometric. A learned potential (PET-OMat) chose its cut and starting positions, from which r²SCAN relaxed it. A reconstruction may have been missed, and no other thickness was tried.", "The remaining notes are on the crystal's structure and ground state.", "r²SCAN puts Cu's and Ag's filled d levels too high, so such a compound's gap is typically 0.6 to 1.1 eV too narrow, and can close."], "caution": "Some of these results are doubtful; see the notes after them.", "structure": {"cell": {"a": 12.416, "b": 3.653, "c": 6.034}, "sites": [["Ag", "4c", 0.1395, 0.25, 0.0974], ["P", "4c", 0.003, 0.25, 0.38], ["Se", "4c", 0.3391, 0.25, 0.274]], "relaxed_in": "r²SCAN", "starting_structure": "a calculated one from the Alexandria database", "slab": {"atoms": 36, "thickness_A": 11.0, "surface_cell": {"a": 6.03, "b": 12.42, "gamma": 90.0}}}, "values": {"surface_energy_J_per_m2": 0.28, "work_function_eV": 5.18, "tensile_surface_stress_averaged_over_directions_N_per_m": 0.4, "outer_atoms_move_out_from_slab_middle_A": {"Ag": -0.61, "P": -0.22, "Se": 0.14}}, "ground_state": {"method": "r²SCAN", "program": "dft", "energy_above_hull_meV_per_atom": 62, "magnetic_order": "none"}, "notes_on_the_results": {"notes": ["The atoms of so soft a crystal can stay where the learned potential left them, with forces under the limit, so the outer atoms' moves are unsure.", "Another cut of this face gives 0.34 J/m²."]}, "run_times": {"this_property": ["The learned potential PET-OMat, first guess at the structure, which DFT may not use (12 atoms): 14 s on 4 vCPUs (Intel Xeon).", "The learned potential PET-OMat, screening and relaxations of candidate slabs, 3 runs (at most 112 atoms): from 59 s (1 face) to 5.9 min (12 faces) on 16 vCPUs (AMD EPYC), summing to 9.0 min.", "r²SCAN relaxation in a fixed cell, 4 runs (cell with vacuum): from 19 s (12 atoms, 60 k-points, 5 steps) to 88 s (48 atoms, 18 k-points, 7 steps) on 16 vCPUs (AMD EPYC), summing to 3.7 min.", "r²SCAN single point (12 atoms, 135 k-points, cell with vacuum): 32 s on 4 vCPUs (AMD EPYC).", "r²SCAN single point, 6 runs: from 17 s (12 atoms, 810 k-points) to 70 s (36 atoms, 45 k-points, cell with vacuum) on 16 vCPUs, summing to 3.9 min.", "r²SCAN single point with band energies (36 atoms, 45 k-points, bands at 14 k-points, cell with vacuum): 88 s on 16 vCPUs (AMD EPYC).", "Together these used 4.9 vCPU-hours.", "These runs were for 4 cuts of its faces together."]}}